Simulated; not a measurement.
{"formula": "La2Fe2In", "space_group": "Immm", "property": "magnetocrystalline anisotropy and orbital moments", "method": {"name": "r²SCAN with spin–orbit coupling, in the projected form, by second variation, summed by tetrahedra", "program": "dft", "known_error": "On 20 ferromagnetic metals in our tests, given their measured structures and orders, it had the measured easy direction for 16 and the anisotropy constant within a factor of two for 10, but another order can reverse its sign. r²SCAN has no unique form for spins that can tilt. On 60 random magnets with small cells, in the DFT code but with smearing, older PAW data and coarser k-meshes, the spin–orbit part in its multicollinear form, which we trust less, differed from the projected form's by a median of 21%, and had the other sign for 6. In the projected form, second variation came within 10% of self-consistent runs for 56 of the 58 of those that had both."}, "notes": ["These values belong to the calculated collinear order, which may well not be the real one, and another order would have others.", "The anisotropy is for 0 K, and includes the dipolar energy. We haven't tested the orbital moments against measurements.", "The remaining notes are on the crystal's structure and ground state.", "r²SCAN puts the magnetic metals Cr, Fe and Co too low in energy beside many of their compounds, so one that has been made can seem unstable, most of all where that element is among its competing phases.", "r²SCAN can give a metal moments that are too large, or that the real one lacks, and can choose the wrong order."], "caution": "Some of these results are doubtful; see the notes after them.", "structure": {"cell": {"a": 4.487, "b": 5.752, "c": 9.386}, "sites": [["La", "4i", 0, 0, 0.3004], ["Fe", "4g", 0, 0.2829, 0], ["In", "2b", 0, 0.5, 0.5]], "relaxed_in": "r²SCAN", "starting_structure": "a guess, made by putting other elements into a known structure and scaling its cell"}, "values": {"anisotropy_constant_MJ_per_m3": 0.057, "anisotropy_energy_meV_per_magnetic_atom": 0.021, "easy_axis": "c", "hard_axis": "[0.13 1 0]", "direction_is_clear_of_the_k_point_error": false, "orbital_moments_μB": {"spins along c": {"Fe": 0.05}, "spins along [1 −0.08 0]": {"Fe": 0.05}}}, "ground_state": {"method": "r²SCAN", "program": "dft", "energy_above_hull_meV_per_atom": 267, "magnetic_order": "antiferromagnetic"}, "notes_on_the_results": {"notes": ["In the calculated order, spins are parallel out to 2.50 Å, and opposed in all of the Fe–Fe pairs at 3.25 Å and in all at 4.49 Å. The real crystal's pattern can be another.", "Spin–orbit coupling is added to the collinear state by second variation. In r²SCAN the spin moments within atomic spheres are Fe ±2.81 μB.", "The easiest direction comes out as c. Spins along [1 −0.08 0] cost 0.021 meV per magnetic atom more, and along [0.13 1 0], the hardest, 0.408. The barrier between the first two is K = 0.057 MJ/m³, to within about 0.032 from the k-points and how they are summed. K is too near its error, so which direction is easier isn't settled. The order has less symmetry than the crystal, and this is for the domain whose spins are reversed by the shortest step along [1 −1 1] and kept by that along [111].", "In meV per magnetic atom, the energy along [1 −0.08 0] less that along c is made of +0.0322 from spin–orbit coupling in second variation with smearing, −0.0159 from removing the smearing and +0.0052 from the dipolar fields between the atoms (without a sample's shape). Half the change in each element's spin–orbit energy is La +0.0825, Fe −0.1576, In +0.1046. That splits what two elements cause together equally between them, and would add up to the first part if second order were exact.", "Orbital moments are means over a site's atoms, projected on orthogonalised (Löwdin) atomic orbitals, in second variation, and positive where parallel to the atom's spin.", "The elements' parts nearly cancel, so second variation may be far off a self-consistent result.", "The dipolar part is summed over the spin density of the run without spin–orbit coupling. It leaves out each atom's field on itself, taking an atom to be all the points that lie nearest to it. With touching spheres as the atoms, it would be −0.0013 meV per magnetic atom, in place of +0.0052.", "In its projected form, r²SCAN sees the spin density only along the direction that is being tested, so a tilt of the spins away from that direction has no exchange field.", "The finest k-mesh has 1,400 points. The directions' energies are summed on it by tetrahedra, which have no smearing but converge more slowly with the k-mesh. The density, the spin and orbital moments and the elements' shares have a Gaussian smearing of 0.1 eV. The PAW data and the cutoff, of 561 eV, are the defaults of the DFT code.", "The remaining notes are on the crystal's structure and ground state.", "Another structure of this formula, one built by analogy with a form of La₂Ni₂In, in space group Pbam, lies 23 meV per atom below the crystal.", "In its magnetic order, a distortion strains the crystal by up to 0.6%, which is averaged out in the structure that is given."]}, "run_times": {"this_property": ["r²SCAN single point (10 atoms, 175 k-points, spin-polarised): 33 s on 8 vCPUs (Intel Xeon).", "NumPy and SciPy, dipolar sum over the spin density: 4 s on 8 vCPUs (Intel Xeon).", "r²SCAN single point with force-theorem magnetic anisotropy, continued from the converged state (10 atoms, 175 k-points, 1,400-point k-mesh for the non-self-consistent bands, spin-polarised): 6.5 min on 8 vCPUs (Intel Xeon).", "Together these used 57 vCPU-minutes."]}}